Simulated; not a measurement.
{"formula": "Rb2NaLuBr6", "space_group": "Fm-3m", "property": "Bader charges", "method": {"name": "r²SCAN+rVV10, with Bader's analysis of the density", "program": "our DFT code", "known_error": "In our tests on over 100 crystals, our DFT code's and VASP's mean charges of an element differed by 0.01 e in the median, and by about 0.3 e at most, in perchlorates, where our DFT code's match a calculation with all the electrons."}, "notes": ["A Bader charge is not an oxidation state: in a salt it's usually smaller, and in an alloy it also counts how the atoms share the space.", "Our own script averages the atoms' charges, and gives any maximum of the density on a bond between two like atoms of a non-metal or metalloid to those atoms.", "The remaining notes are on the crystal's structure and ground state.", "The gap of a halide in r²SCAN+rVV10 is typically 25 to 35% too narrow, by our tests."], "structure": {"cell": {"a": 11.037}, "sites": [["Rb", "8c", 0.25, 0.25, 0.25], ["Na", "4a", 0, 0, 0], ["Lu", "4b", 0.5, 0.5, 0.5], ["Br", "24e", 0.2546, 0, 0]], "relaxed_in": "r²SCAN+rVV10", "starting_structure": "a calculated one from the Alexandria database"}, "values": {"mean_charges_e": {"Rb": 0.89, "Na": 0.87, "Lu": 2.04, "Br": -0.78}, "mean_basin_volumes_Å3": {"Rb": 32.2, "Na": 8.6, "Lu": 13.7, "Br": 41.5}}, "ground_state": {"method": "r²SCAN+rVV10", "program": "our DFT code", "energy_above_hull_meV_per_atom": 20, "magnetic_order": "none"}, "notes_on_the_results": {"notes": ["The remaining notes are on the crystal's structure and ground state.", "The crystal lies 20 meV per atom above another structure of this formula, one from our own calculations in space group P2_1/c."]}, "run_times": {"this_property": ["Our DFT code, r²SCAN+rVV10 single point with Bader charges (10 atoms, 5×5×5 k-mesh): 12 s on 4 vCPUs (AMD EPYC)."]}}